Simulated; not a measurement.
{"material": "amorphous Si₄₃H₂₇N₁₉C₁₁ at 2.279 g/cm³", "family": "covalent amorphous films", "design": {"base": "Si", "second": "H", "second_percent": 27, "third": "N", "third_percent": 19, "fourth": "C", "fourth_percent": 11, "packing": 93}, "nominal_atomic_percent": {"C": 11.0, "H": 27.0, "N": 19.0, "Si": 43.0}, "method": "One cell of this glass, which learned potentials quenched from the melt and DFT then relaxed. One cell's values scatter about the glass's. Springs hindered gas molecules from forming while it was hot, and where there is Si they also hinder any O from bonding to C or H. The density is an input. So fast a quench leaves far more dangling bonds than a real film has, and the composition may really crystallise or unmix. VASP then calculated the cells in r²SCAN+rVV10 at one k-point, without spin. A cell counts as relaxed if no force is over 0.15 eV/Å. A learned potential proposes how the ions follow a strain or a field, and directions in which it slides are pinned. That can leave one cell's modulus a fifth too high. The moduli are Voigt's averages, an upper bound. Neighbours are counted within 0.4 Å of the sum of their covalent radii but not across four-membered rings, and their means are over the atoms other than hydrogen. The mean bond length averages each kind of bond's median, and leaves out bonds to hydrogen. The formation energy is from the elements' crystals and molecules, whose runs had their own cutoff and k-meshes, with no correction. The electrons' responses are plain r²SCAN's. The spectrum is of independent electrons on a finer mesh, with the empty bands raised by HSE06's shift. The index is at 633 nm, from ε∞ in a finite field, with that spectrum's dispersion. A defect's absorption can pull a cell's index below √ε∞.", "check_against_measurements": {"summary": "Against measurements on deposited films, at their measured densities, this method's mean error, and its root-mean-square error in a change, were: Young's modulus 15% high and 31% (9 cases, and 4 with no value); index 31% high and 76% (10 cases, and 7 with no value); dielectric constant κ 4% low and 23% (13 cases, and 1 with no value). Over amorphous materials of all sorts, they were 1% high and 2% for 50 bond lengths, and 1% high and 13% for 53 coordination numbers. The index did no better than predicting no change. No formation energy or thermal conductivity was compared.", "properties": {"Young's modulus": {"bar": "missed, with an error in a change of 31%, against a bar of 22% and 143% for predicting no change", "least_change_taken_as_resolved": "37%"}, "dielectric constant κ": {"bar": "missed, with an error in a change of 23%, against a bar of 15% and 40% for predicting no change", "least_change_taken_as_resolved": "27%"}, "mean bond length": {"bar": "missed, with an error in a change of 2.7% among films, against a bar of 2% and 22% for predicting no change", "least_change_taken_as_resolved": "4%"}, "mean coordination number": {"bar": "missed, with an error in a change of 13% (15% among films), against a bar of 10% and 69% for predicting no change", "least_change_taken_as_resolved": "17%"}}, "failed": {"refractive index": "an error in a change of 76%, against a bar of 3.5% and 18% for predicting no change"}}, "atoms_in_the_cell": {"C": 14, "H": 34, "N": 24, "Si": 54}, "density_g_per_cm3": 2.279, "youngs_modulus_gpa": 127.272, "mean_coordination": 3.696, "mean_bond_length_angstrom": 1.903, "formation_energy_ev_per_atom": -0.282, "pressure_gpa": 0.415, "static_dielectric_constant": 8.311, "refractive_index": 2.51, "bulk_modulus_gpa": 79.418, "shear_modulus_gpa": 51.615, "electronic_dielectric_constant": 5.388, "hse06_gap_between_levels_at_gamma_ev": 1.93, "failures": [], "structure_from_the_learned_potential": {"cubic_cell_side_angstrom": 11.441, "positions_angstrom": {"C": [[6.698, 9.272, 8.261], [0.089, 4.588, 6.81], [0.461, 6.215, 4.102], [0.78, 10.276, 2.09], [0.425, 3.201, 4.0], [2.672, 0.734, 0.363], [10.28, 1.445, 8.477], [2.496, 8.419, 4.025], [8.637, 7.503, 9.942], [9.524, 4.676, 8.962], [7.64, 0.774, 9.738], [10.36, 0.201, 11.259], [4.091, 1.511, 6.052], [5.176, 10.78, 10.785]], "H": [[3.85, 5.541, 7.708], [9.95, 8.116, 3.725], [8.184, 7.568, 1.247], [1.643, 5.734, 8.85], [0.403, 10.356, 3.123], [7.18, 9.394, 4.077], [7.007, 0.578, 0.875], [4.191, 6.139, 10.977], [5.273, 4.203, 2.531], [2.447, 0.634, 3.044], [5.36, 2.007, 9.932], [6.724, 8.243, 5.761], [9.598, 10.506, 2.141], [7.789, 1.668, 10.359], [8.033, 4.568, 2.413], [5.332, 0.426, 8.241], [7.627, 3.6, 10.737], [5.619, 1.474, 3.905], [7.555, 0.646, 2.977], [3.837, 8.93, 6.327], [10.43, 6.71, 1.878], [1.488, 4.335, 10.591], [4.647, 2.742, 0.209], [10.18, 10.69, 4.64], [7.745, 2.785, 3.951], [4.806, 1.177, 2.011], [6.022, 10.029, 8.637], [3.593, 4.247, 9.724], [0.522, 3.42, 8.966], [1.189, 8.245, 10.554], [6.85, 2.64, 1.708], [4.31, 7.855, 8.701], [7.234, 6.761, 2.939], [5.804, 5.667, 1.23]], "N": [[5.043, 7.954, 3.109], [11.102, 6.152, 10.955], [0.41, 1.733, 1.848], [4.79, 10.468, 4.514], [2.436, 4.256, 5.829], [3.125, 5.718, 2.997], [2.107, 10.732, 5.739], [9.448, 2.221, 2.096], [1.264, 1.744, 6.804], [10.44, 8.719, 0.393], [5.957, 9.818, 1.872], [1.922, 6.863, 6.532], [0.048, 8.666, 5.967], [4.443, 6.403, 5.337], [10.683, 3.206, 11.107], [7.98, 9.875, 0.045], [0.824, 4.671, 1.59], [9.071, 8.991, 7.274], [2.951, 3.033, 2.143], [11.007, 7.15, 8.266], [9.347, 6.386, 6.317], [8.279, 4.108, 6.405], [1.333, 7.421, 1.532], [3.33, 9.332, 1.103]], "Si": [[0.295, 4.603, 11.415], [4.946, 2.825, 7.217], [8.381, 1.242, 8.108], [10.551, 3.144, 9.355], [2.013, 8.888, 2.166], [9.713, 4.849, 7.123], [10.439, 1.863, 0.725], [2.608, 0.623, 6.773], [3.482, 10.561, 11.247], [3.866, 3.271, 5.261], [10.637, 10.264, 1.116], [3.906, 4.14, 3.062], [5.76, 0.599, 9.66], [6.986, 6.557, 9.889], [4.867, 8.539, 1.443], [1.179, 7.617, 5.12], [0.326, 7.631, 0.138], [3.826, 7.063, 3.858], [1.614, 0.438, 1.835], [5.377, 0.591, 5.073], [0.841, 6.14, 7.689], [11.154, 0.931, 6.882], [3.869, 1.923, 1.15], [0.668, 4.593, 5.049], [2.103, 1.387, 10.111], [7.885, 5.62, 5.618], [3.343, 9.677, 5.14], [1.252, 3.212, 2.415], [7.267, 3.217, 7.543], [9.763, 0.634, 5.018], [7.705, 4.407, 9.486], [3.227, 3.102, 8.865], [0.006, 0.474, 9.726], [8.802, 10.912, 10.354], [8.158, 5.695, 3.363], [7.633, 0.296, 6.024], [7.817, 2.068, 2.658], [5.827, 9.462, 3.514], [8.764, 8.347, 0.148], [5.944, 6.812, 6.176], [10.226, 6.702, 3.331], [5.439, 6.645, 0.179], [1.446, 6.005, 2.491], [10.192, 7.816, 6.862], [2.042, 10.635, 8.976], [0.707, 10.157, 6.656], [7.54, 9.517, 6.631], [10.661, 2.066, 3.378], [6.516, 10.668, 0.542], [1.513, 3.412, 7.246], [5.737, 7.669, 8.318], [8.471, 9.096, 8.918], [3.24, 5.771, 6.395], [10.079, 6.373, 9.569]]}}, "structure_relaxed_by_dft": {"cubic_cell_side_angstrom": 11.441, "positions_angstrom": {"C": [[6.903, 9.264, 8.058], [0.071, 4.608, 6.825], [0.441, 6.224, 4.158], [0.735, 10.297, 2.131], [0.501, 3.181, 4.032], [2.637, 0.695, 0.272], [10.253, 1.432, 8.518], [2.484, 8.413, 4.067], [8.628, 7.537, 9.945], [9.513, 4.679, 8.996], [7.527, 0.765, 9.722], [10.236, 0.237, 11.366], [4.154, 1.591, 5.872], [5.108, 10.601, 10.767]], "H": [[3.896, 5.503, 7.754], [10.029, 8.173, 3.661], [8.094, 7.494, 1.241], [1.705, 5.63, 8.867], [0.395, 10.45, 3.173], [7.238, 9.428, 4.028], [6.837, 0.56, 0.876], [4.114, 6.281, 10.785], [5.292, 4.261, 2.464], [2.49, 0.632, 2.957], [5.11, 1.791, 9.834], [8.137, 8.578, 5.427], [9.531, 10.496, 2.253], [7.567, 1.675, 10.343], [8.169, 4.508, 2.627], [5.285, 0.227, 8.157], [7.598, 3.686, 10.795], [5.718, 1.292, 3.747], [7.634, 0.583, 2.933], [3.764, 8.87, 6.416], [10.387, 6.582, 1.939], [1.47, 4.346, 10.617], [4.663, 2.708, 0.164], [10.214, 10.688, 4.577], [7.663, 2.7, 4.013], [4.759, 1.102, 1.956], [6.235, 10.113, 8.188], [3.599, 4.128, 9.777], [0.52, 3.407, 8.963], [1.129, 8.229, 10.614], [6.863, 2.6, 1.723], [4.432, 8.129, 8.649], [7.254, 6.698, 2.814], [5.668, 5.615, 1.026]], "N": [[4.981, 7.841, 3.039], [11.046, 6.143, 11.032], [0.407, 1.74, 1.865], [4.792, 10.398, 4.551], [2.432, 4.27, 5.838], [3.05, 5.697, 2.971], [2.164, 10.734, 5.832], [9.456, 2.269, 2.162], [1.255, 1.761, 6.784], [10.364, 8.72, 0.467], [5.859, 9.776, 1.946], [1.956, 6.846, 6.592], [0.142, 8.686, 6.072], [4.408, 6.334, 5.295], [10.677, 3.205, 11.121], [7.906, 9.873, 0.141], [0.789, 4.658, 1.628], [9.443, 9.246, 7.498], [2.972, 3.029, 2.085], [11.068, 7.118, 8.363], [9.333, 6.514, 6.449], [8.218, 4.249, 6.455], [1.245, 7.436, 1.606], [3.257, 9.292, 1.147]], "Si": [[0.276, 4.607, 0.01], [4.933, 2.868, 7.181], [8.334, 1.27, 8.109], [10.539, 3.14, 9.369], [1.961, 8.891, 2.235], [9.692, 4.924, 7.154], [10.404, 1.896, 0.771], [2.565, 0.868, 6.217], [3.393, 10.443, 11.24], [3.916, 3.43, 5.21], [10.55, 10.268, 1.203], [3.909, 4.178, 2.969], [5.662, 0.414, 9.606], [6.943, 6.648, 9.781], [4.806, 8.513, 1.434], [1.201, 7.617, 5.185], [0.253, 7.638, 0.205], [3.773, 7.017, 3.847], [1.599, 0.425, 1.779], [5.439, 0.521, 4.981], [0.881, 6.131, 7.75], [11.162, 0.849, 6.947], [3.857, 1.877, 1.081], [0.686, 4.604, 5.071], [2.07, 1.219, 9.955], [7.792, 5.836, 5.742], [3.379, 9.625, 5.205], [1.283, 3.205, 2.42], [7.263, 3.282, 7.569], [9.824, 0.62, 5.034], [7.676, 4.464, 9.521], [3.197, 3.043, 8.848], [11.318, 0.374, 9.821], [8.692, 10.949, 10.465], [8.134, 5.716, 3.481], [7.693, 0.294, 6.015], [7.824, 2.034, 2.693], [5.837, 9.272, 3.608], [8.688, 8.333, 0.191], [5.885, 7.223, 5.872], [10.209, 6.716, 3.395], [5.362, 6.702, 0.058], [1.374, 6.008, 2.526], [10.289, 7.887, 6.998], [1.687, 10.348, 9.245], [0.81, 10.131, 6.903], [7.976, 9.528, 6.542], [10.699, 2.076, 3.407], [6.403, 10.609, 0.607], [1.48, 3.438, 7.263], [5.782, 7.762, 8.112], [8.544, 9.172, 8.98], [3.289, 5.777, 6.443], [10.06, 6.375, 9.619]]}}, "run_times": ["melt and quenches on learned NEPs in LAMMPS, and an anneal on PET-MAD-S 1.6, 6 runs (121 to 126 atoms): 3,084 to 5,744 s each on 4 vCPUs (AMD EPYC, Intel Xeon).", "r²SCAN+rVV10 relaxation in VASP, 6 runs (121 to 126 atoms): 533 to 1,342 s each on 16 vCPUs (AMD EPYC).", "r²SCAN response to a field in VASP, 4 runs (121 to 126 atoms): 1,232 to 2,595 s each on 16 vCPUs (AMD EPYC).", "r²SCAN+rVV10 force constants in VASP, 4 runs (121 to 126 atoms): 669 to 836 s each on 16 vCPUs (AMD EPYC).", "r²SCAN+rVV10 elastic constants in VASP, 6 runs (121 to 126 atoms): 777 to 1,576 s each on 16 vCPUs (AMD EPYC, Intel Xeon).", "HSE06 levels in VASP, 4 runs (121 to 126 atoms): 119 to 149 s each on 16 vCPUs (AMD EPYC, Intel Xeon).", "r²SCAN optical spectrum in VASP, 4 runs (121 to 126 atoms): 417 to 597 s each on 16 vCPUs (AMD EPYC, Intel Xeon)."]}